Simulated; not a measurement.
{"formula": "Y3CuGeS7", "space_group": "P6_3", "property": "point defect", "of": {"defect": "Mg on Y's site"}, "method": {"name": "r²SCAN supercell at one k-point, searched from several starting structures in PBEsol, corrected for its size, and set against HSE06's band edges", "program": "VASP 6.6.1, with our DFT code for the band edges and the permittivity, and pydefect 0.10.1 for the correction", "known_error": "Twenty-four acceptors' levels were 0.26 eV from measured ones on average, and mostly too deep, and localised holes were up to 0.8 eV too deep; formation energies were 0.5 eV off for Schottky and Frenkel pairs, nearly all in halides, and a like calculation of neutral oxygen vacancies was 0.8 eV off."}, "notes": ["Charges from +1 to −1 were calculated, in a supercell of 48 atoms whose images lie 9.8 Å apart. There, at one mean-value k-point, away from Γ, VASP relaxed nine defect structures with PBEsol, and then, with r²SCAN, the best at each charge that the defect held. A relaxation stops, often at its first step in the second functional, once it is predicted to gain under 4 meV more in the first or 8 meV in the second, and that gain is counted. One that runs out of steps may have up to 50 meV left. The size correction (after Kumagai and Oba) uses a static permittivity of 14.6 to 16.4 by axis.", "The remaining notes are on the crystal's structure and ground state.", "r²SCAN puts Cu's and Ag's filled d levels too high, so such a compound's gap is typically 0.6 to 1.1 eV too narrow, and can close."], "caution": "Some of these results are doubtful; see the notes after them.", "values": {"host_band_gap_eV": 2.86, "stable_charges": [0, -1], "further_charges_may_be_stable": true, "transition_levels": [{"charges": "0/-1", "above_valence_band_eV": 0.63, "below_conduction_band_eV": 2.23, "kind": "hole localised at the defect"}], "formation_energy_with_fermi_level_at_valence_band_top_eV": {"+1": 1.69, "0": 1.47, "-1": 2.1}, "formation_energy_with_fermi_level_in_mid_gap_eV": 0.67, "growth_for_these_energies": {"favours_the_defect": "most", "chemical_potentials_from_elements_at_0_K_eV": {"Mg": -3.41, "Y": -6.02}, "in_equilibrium_with": ["elemental S", "solid Y₂S₃ (structure by analogy)", "solid Cu₃GeS₄ from Alexandria", "solid Mg₂GeS₄ from the Materials Project"]}, "unpaired_electrons": {"0": 1, "-1": 0}, "capture_of_a_carrier": {"charge_before": 0, "captures": "electron", "zero_phonon_line_eV": 2.23, "relaxation_energy_eV": 0.34, "mean_phonon_energy_meV": 27, "huang_rhys_factor": 12.6, "classical_barrier_to_nonradiative_capture_eV": 2.6, "emission_peak_if_radiative_eV": 1.88, "emission_width_at_300_K_eV": 0.33}}, "structure": {"cell": {"a": 9.844, "c": 5.855}, "sites": [["Y", "6c", 0.1359, 0.3582, 0], ["Cu", "2a", 0, 0, 0.0673], ["Ge", "2b", "1/3", "2/3", 0.4185], ["S", "2b", "1/3", "2/3", 0.7929], ["S", "6c", 0.0987, 0.577, 0.2593], ["S", "6c", 0.1013, 0.2581, 0.5462]], "relaxed_in": "r²SCAN", "starting_structure": "a calculated one from the Materials Project"}, "ground_state": {"method": "r²SCAN", "program": "our DFT code", "energy_above_hull_meV_per_atom": 0, "magnetic_order": "none"}, "notes_on_the_results": {"notes": ["Aligned by the mean electrostatic potential, HSE06's valence-band top lies 0.52 eV below r²SCAN's, and its conduction-band bottom 0.19 eV above r²SCAN's, whose gap is 2.15 eV with the supercell's settings. Unless it is said below, a deep level stays put while those edges move, so its depth changes by that edge's shift.", "At the level (0/−1) the hole is localised on a single Cu (one with 3 S neighbours). Its energy is taken from the orbital that it empties, in the distorted cell with that orbital filled, since r²SCAN would spread it out, and moves with the valence-band top from r²SCAN to HSE06. It isn't known whether the defect can turn positive, since no starting structure put a second hole into the first one's distortion.", "At a charge of −1, it has 7 S at 2.68 to 3.10 Å and 1 Cu at 3.14 Å, where Y had 8 S at 2.74 to 3.31 Å and 1 Cu at 3.11 Å (of which 1 S is now 3.53 Å away). At a charge of 0 the defect has the localised hole. 53% of its orbital is on one Cu, with 28% in all on three S nearby. The Cu's 3 bonds to S, of 2.23 Å, change by between −0.05 and +0.03 Å. The Cu moves 0.18 Å relative to those neighbours. Farther out, one Mg at 3.14 Å moves most, by 0.50 Å.", "At a charge of +1 it or the atoms near it can rearrange, but the best such structure that was found misses being stable by 0.23 eV where it comes nearest: it has 7 S at 2.54 to 3.01 Å, where Y had 8 S at 2.74 to 3.31 Å and 1 Cu at 3.11 Å (of which 1 Cu is now 3.41 Å away and 1 S is now 3.52 Å away), and lies 0.5 Å off the site, and one S atom has moved 0.9 Å off its site, and two S have formed a bond of 2.17 Å.", "At a charge of 0 the defect can capture an electron from the conduction-band bottom, which frees 2.23 eV. The atoms then move, by 3.9 amu^½ Å in mass-weighted distance, and give 0.34 eV to phonons, so the emission peaks at 1.88 eV. Of that relaxation, 0.14 eV is the correction for the cell's size, mostly for the ions' polarisation beyond it. The motion and its forces are only those within the cell. By the forces that set off that motion, the phonons' mean energy is 27 meV, and so the Huang–Rhys factor is 13. That makes the band 0.23 eV wide at half its height in the cold, and 0.33 eV at 300 K. The two states' parabolas cross 2.6 eV up, which is the classical barrier to capture without light. Any error in HSE06's gap passes into these energies. Stiff modes rule the phonons' mean energy, so the Huang–Rhys factor is a lower bound. The electron is taken from its band's edge, though by this method it first traps itself in this crystal, by perhaps 0.18 eV, which would lower the zero-phonon line by as much. In our tests in GaN, this method's emission peaks were 0.15 to 0.9 eV too low.", "With the Fermi level less than 0.76 eV below the conduction-band bottom its energy is below zero, so it would form until it had pushed the Fermi level back.", "Only the nearest neighbours are listed, so longer bonds may be left out. HSE06 often makes so wide a gap too narrow, by a few tenths of an eV or, in the widest, by over 2 eV, so levels may lie further from one edge or both than is given, and one just inside the true gap may be missed. The edges' error also passes into the formation energies of charged states, and of those with a shallow or localised carrier."]}, "run_times": {"this_property": ["Our DFT code, r²SCAN single point (24 atoms, 36 k-points): 18 s on 4 vCPUs (AMD EPYC).", "Our DFT code, HSE06 single point with band energies (24 atoms, 36 k-points, bands at 3 k-points): 3.8 min on 16 vCPUs (AMD EPYC).", "Our DFT code, r²SCAN single point with band energies (24 atoms, 45 k-points, bands at 4 k-points): 28 s on 4 vCPUs (AMD EPYC).", "Our DFT code, r²SCAN DFPT Γ-point phonons, permittivity and Born charges with their ground state (24 atoms, 45 k-points, further k-points of its own for the field's response): 2.0 min on 16 vCPUs (AMD EPYC).", "pydefect, finite-size charge corrections, 18 runs: 2 to 4 s each on 4 vCPUs, summing to 46 s.", "Its runs, timed or not, include those on the perfect crystal, and any on an element, but not those behind its hull of competing phases."]}}